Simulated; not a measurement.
{"formula": "HfSe3", "space_group": "Cmcm", "property": "band gap", "method": {"name": "HSE06, without phonons or spin–orbit coupling, but for the values that name the coupling", "program": "dft"}, "notes": ["HSE06's band edges were sought on its k-mesh, at points where the ground state's bands lie at or near their edges, and where its own levels pointed to a narrower gap. So a place that symmetry doesn't fix is usually taken from those bands, and is only rough.", "The change that spin–orbit coupling makes to the gap is from HSE06 made self-consistent with it.", "In our tests on 16 gaps under 4 eV, HSE06 with the coupling was 0.2 eV narrower than measured on average, and it can be 1 eV narrower in an ionic crystal.", "Coordinates of k are in the reciprocal axes of the conventional cell."], "caution": "The crystal's structure or ground state is in some doubt; see the notes after the results.", "structure": {"cell": {"a": 5.403, "b": 19.08, "c": 3.726}, "sites": [["Hf", "4c", 0, 0.1731, 0.25], ["Se", "4c", 0, 0.7239, 0.25], ["Se", "8g", 0.2185, 0.9113, 0.25]], "relaxed_in": "r²SCAN+rVV10", "starting_structure": "a calculated one from the Alexandria database"}, "values": {"band_gap_eV": 0.81, "gap_type": "indirect", "valence_top_at": "zone-boundary point k = (0, 1, 0)", "conduction_bottom_at": "near k = (0.49, 0, 0.01)", "least_direct_gap_eV": 1.22, "least_direct_gap_at": "zone-boundary point k = (0, 1, 0)", "band_gap_with_spin_orbit_eV": 0.73, "least_direct_gap_with_spin_orbit_eV": 1.15}, "measured": ["Measured on HfSe3 (P21/m): band gap 1.02 eV.", "Measured on HfSe3 (ZrSe3 type, P21/m): optical gap 1.02 eV (diffuse reflectance spectroscopy)."], "ground_state": {"method": "r²SCAN+rVV10", "program": "dft", "energy_above_hull_meV_per_atom": 7, "band_gap_eV": 0.36, "band_gap_with_spin_orbit_eV": 0.31, "magnetic_order": "none"}, "notes_on_the_results": {"notes": ["The remaining notes are on the crystal's structure and ground state.", "The crystal lies 7 meV per atom above another structure of this formula, one from the Materials Project in space group P2_1/m."], "on_the_method": {"known_error": "In our tests on 27 semiconductors to which it gave under 1 eV, HSE06 missed the measured gap by 0.2 eV on average."}}, "run_times": {"this_property": ["HSE06 single point with band energies, 2 runs (8 atoms): 16 s (18 k-points, bands at 2 k-points) and 48 s (105 k-points, bands at 5 k-points) on 16 vCPUs (AMD EPYC).", "HSE06+SOC single point with band energies (8 atoms, 18 k-points, bands at 2 k-points): 2.0 min on 16 vCPUs (AMD EPYC).", "Together these used 49 vCPU-minutes."]}}